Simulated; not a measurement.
{"formula": "CdO", "space_group": "P6_3/mmc", "property": "Bader charges", "method": {"name": "r²SCAN, with Bader's analysis of the density", "program": "our DFT code", "known_error": "In our tests on over 100 crystals, our DFT code's and VASP's mean charges of an element differed by 0.01 e in the median, and by about 0.3 e at most, in perchlorates, where our DFT code's match a calculation with all the electrons."}, "notes": ["A Bader charge is not an oxidation state: in a salt it's usually smaller, and in an alloy it also counts how the atoms share the space.", "Our own script averages the atoms' charges, and gives any maximum of the density on a bond between two like atoms of a non-metal or metalloid to those atoms.", "The remaining notes are on the crystal's structure and ground state.", "The gap of an oxide of Zn, Cd, In or tetravalent Sn in r²SCAN is often half the real one."], "structure": {"cell": {"a": 3.866, "c": 4.733}, "sites": [["Cd", "2c", "1/3", "2/3", 0.25], ["O", "2d", "1/3", "2/3", 0.75]], "relaxed_in": "r²SCAN", "starting_structure": "a calculated one from the Open Quantum Materials Database"}, "values": {"mean_charges_e": {"Cd": 1.23, "O": -1.23}, "mean_basin_volumes_Å3": {"Cd": 16.5, "O": 14.1}}, "ground_state": {"method": "r²SCAN", "program": "our DFT code", "energy_above_hull_meV_per_atom": 48, "magnetic_order": "none"}, "notes_on_the_results": {"notes": ["The remaining notes are on the crystal's structure and ground state.", "The crystal lies 48 meV per atom above another structure of this formula, a measured one (COD 9006671) in space group Fm-3m."]}, "run_times": {"this_property": ["Our DFT code, r²SCAN single point with Bader charges (4 atoms, 800 k-points): 4 s on 4 vCPUs (AMD EPYC)."]}}